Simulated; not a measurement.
{"formula": "HfMnRh2", "space_group": "P4/mmm", "property": "electric field gradients and quadrupole couplings", "method": {"name": "r²SCAN", "program": "dft", "known_error": "In our tests on 74 crystals, none a known magnet or with a U, 83 quadrupole couplings lay typically 10% from the measured ones, but small ones can be far off, and in four salts with nearly degenerate d orbitals Fe's Mössbauer splittings were mostly 1.6 to 3 times too large."}, "notes": ["The gradients are for atoms at rest. Vzz is the tensor's principal value of largest size. A coupling is the size of eQVzz/h, for the isotope's tabulated quadrupole moment Q (Stone, IAEA, INDC(NDS)-0833, 2021).", "Spin–orbit coupling is left out, which can move the gradients at and beside Hf. In our tests it moved some heavy elements' by next to nothing, and Bi's in Bi₂Se₃ by over half.", "The gradients are those of the magnetic state, whose order, uneven filling of the orbitals or slight distortion can give a site a gradient or an asymmetry that the structure's symmetry forbids. Where it makes a site's atoms differ, the largest is given. An NQR line leaves out the hyperfine field of that order, which would split it.", "The remaining notes are on the crystal's structure and ground state.", "r²SCAN can give a metal moments that are too large, or that the real one lacks, and can choose the wrong order."], "caution": "Some of these results are doubtful; see the notes after them.", "values": {"sites": {"Hf": {"Vzz_1e21_V_per_m2": -2.68, "asymmetry": 0.0, "isotope": "177Hf", "quadrupole_coupling_size_MHz": 218, "highest_NQR_line_MHz": 46.8}, "Mn": {"Vzz_1e21_V_per_m2": -1.2, "asymmetry": 0.0, "Vzz_axis": "along c", "isotope": "55Mn", "quadrupole_coupling_size_MHz": 9.58, "highest_NQR_line_MHz": 2.87}, "Rh": {"Vzz_1e21_V_per_m2": -7.86, "asymmetry": 0.08}}}, "structure": {"cell": {"a": 4.306, "c": 3.359}, "sites": [["Hf", "1a", 0, 0, 0], ["Mn", "1c", 0.5, 0.5, 0], ["Rh", "2e", 0, 0.5, 0.5]], "relaxed_in": "r²SCAN", "starting_structure": "a calculated one from the Open Quantum Materials Database"}, "ground_state": {"method": "r²SCAN", "program": "dft", "energy_above_hull_meV_per_atom": 0, "magnetic_order": "ferromagnetic"}, "notes_on_the_results": {"notes": ["By Löwdin's projections, Mn's d orbitals hold 5.43 electrons, and dxy + dx²−y² − (dxz + dyz)/2 − dz² is −0.01, with z along the axis of Vzz. These counts move charge from anions to cations, so they compare only between sites with like neighbours, and to about 0.03 electron. A positive imbalance makes Vzz more positive, but uneven p orbitals, which aren't counted, often outweigh it.", "At Hf and Rh, a coarser mesh of k-points may change the gradient by up to a quarter, or by 0.04 × 10²¹ V/m² where it is small."]}, "run_times": {"this_property": ["r²SCAN single point with electric field gradients, 2 runs (4 atoms, spin-polarised): 41 s (6,272 k-points) and 88 s (15,548 k-points) on 16 vCPUs (AMD EPYC).", "r²SCAN single point (4 atoms, 3,328 k-points, spin-polarised): 84 s on 4 vCPUs (AMD EPYC).", "Together these used 40 vCPU-minutes."]}}